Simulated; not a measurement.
{"formula": "Na5V3Cl12", "space_group": "P-62m", "property": "Bader charges", "method": {"name": "r²SCAN+U (U = 1 eV on V), with Bader's analysis of the density", "program": "our DFT code", "known_error": "In our tests on over 100 crystals, our DFT code's and VASP's mean charges of an element differed by 0.01 e in the median, and by about 0.3 e at most, in perchlorates, where our DFT code's match a calculation with all the electrons."}, "notes": ["Sites are numbered by element in the order of the structure's list, and are given only where an element's atoms differ by 0.05 e or more.", "A Bader charge is not an oxidation state: in a salt it's usually smaller, and in an alloy it also counts how the atoms share the space.", "Our own script averages the atoms' charges, and gives any maximum of the density on a bond between two like atoms of a non-metal or metalloid to those atoms.", "Electrons between the atoms, as in an electride, count as an atom's unless the density has a maximum there.", "The remaining notes are on the crystal's structure and ground state.", "r²SCAN+U can choose the wrong magnetic order, or give one to a crystal that really has none."], "caution": "The crystal's structure or ground state is in some doubt; see the notes after the results.", "structure": {"cell": {"a": 11.654, "c": 3.726}, "sites": [["Na", "2c", "1/3", "2/3", 0], ["Na", "3f", 0.2924, 0, 0], ["V", "3g", 0.677, 0, 0.5], ["Cl", "3f", 0.5389, 0, 0], ["Cl", "3f", 0.8196, 0, 0], ["Cl", "6k", 0.2013, 0.4441, 0.5]], "relaxed_in": "r²SCAN+U (U = 1 eV on V)", "starting_structure": "a guess, made by putting other elements into another crystal's structure, and relaxing or resizing it with learned potentials"}, "values": {"mean_charges_e": {"Na": 0.9, "V": 1.58, "Cl": -0.77}, "charges_of_unlike_sites_e": {"Cl1": -0.73, "Cl2": -0.74, "Cl3": -0.8}, "mean_basin_volumes_Å3": {"Na": 9.6, "V": 10.7, "Cl": 29.4}}, "ground_state": {"method": "r²SCAN+U", "program": "our DFT code", "energy_above_hull_meV_per_atom": 4, "magnetic_order": "ferromagnetic", "kind_of_order_is_decided_in_this_method": false}, "notes_on_the_results": {"notes": ["The remaining notes are on the crystal's structure and ground state.", "The magnetic order is undecided, since the lowest states are too close to rank with confidence.", "The crystal comes out as a metal with its U, which suits insulators: a U favours moments, and an order of charges or orbitals that would open a gap can be missed."]}, "run_times": {"this_property": ["Our DFT code, r²SCAN+U single point with Bader charges (20 atoms, 468 k-points, spin-polarised): 3.0 min on 16 vCPUs (Intel Xeon)."]}}